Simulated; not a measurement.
{"formula": "HfZr3C2Te2", "space_group": "P3m1", "property": "Bader charges", "method": {"name": "r²SCAN, with Bader's analysis of the density", "program": "our DFT code", "known_error": "In our tests on over 100 crystals, our DFT code's and VASP's mean charges of an element differed by 0.01 e in the median, and by about 0.3 e at most, in perchlorates, where our DFT code's match a calculation with all the electrons."}, "notes": ["A Bader charge is not an oxidation state: in a salt it's usually smaller, and in an alloy it also counts how the atoms share the space.", "Our own script averages the atoms' charges, and gives any maximum of the density on a bond between two like atoms of a non-metal or metalloid to those atoms.", "Electrons between the atoms, as in an electride, count as an atom's unless the density has a maximum there.", "The values leave out spin–orbit coupling."], "structure": {"cell": {"a": 3.551, "c": 13.237}, "sites": [["Hf", "1a", 0, 0, 0], ["Zr", "1a", 0, 0, 0.3227], ["Zr", "1b", "1/3", "2/3", 0.5003], ["Zr", "1b", "1/3", "2/3", 0.8245], ["C", "1c", "2/3", "1/3", 0.4112], ["C", "1c", "2/3", "1/3", 0.9164], ["Te", "1a", 0, 0, 0.6627], ["Te", "1b", "1/3", "2/3", 0.1596]], "relaxed_in": "r²SCAN", "starting_structure": "a calculated one from the Open Quantum Materials Database"}, "values": {"mean_charges_e": {"Hf": 1.75, "Zr": 1.67, "C": -2.23, "Te": -1.16}, "mean_basin_volumes_Å3": {"Hf": 13.4, "Zr": 13.7, "C": 15.9, "Te": 29.0}}, "ground_state": {"method": "r²SCAN", "program": "our DFT code", "energy_above_hull_meV_per_atom": 32, "magnetic_order": "none"}, "run_times": {"this_property": ["Our DFT code, r²SCAN single point with Bader charges (8 atoms, 784 k-points): 35 s on 4 vCPUs (AMD EPYC)."]}}